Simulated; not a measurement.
{"formula": "La11Ni4In9", "space_group": "Cmmm", "property": "electric field gradients and quadrupole couplings", "method": {"name": "r²SCAN", "program": "our DFT code", "known_error": "In our tests on 74 crystals, 83 quadrupole couplings of various elements lay typically 10% from the measured ones, and within 25% four times in five, though small ones can be far off."}, "notes": ["The gradients are for atoms at rest. Vzz is the tensor's principal value of largest size. A coupling is the size of eQVzz/h, for the isotope's tabulated quadrupole moment Q (Stone, IAEA, INDC(NDS)-0833, 2021). A site's number counts its element's sites in the structure's order.", "Spin–orbit coupling is left out, which can move the gradients at and beside In. In our tests it moved some heavy elements' by next to nothing, and Bi's in Bi₂Se₃ by over half.", "The gradient at Ni is less sure than the known error says. In our repeats of gradients over 0.3 × 10²¹ V/m² that passed our other checks, our DFT code's and VASP's sizes differed by over a quarter at 17 of 48 sites of Ni and 12 of 44 of Ir, against 4% of all others."], "caution": "Some of these results are doubtful; see the notes after them.", "structure": {"cell": {"a": 15.075, "b": 22.534, "c": 3.848}, "sites": [["La", "2a", 0, 0, 0], ["La", "4g", 0.3139, 0, 0], ["La", "4i", 0, 0.161, 0], ["La", "4i", 0, 0.3747, 0], ["La", "8p", 0.2476, 0.17, 0], ["Ni", "8q", 0.1569, 0.3977, 0.5], ["In", "2c", 0.5, 0, 0.5], ["In", "8q", 0.1002, 0.2655, 0.5], ["In", "8q", 0.1527, 0.0686, 0.5]], "relaxed_in": "r²SCAN", "starting_structure": "a calculated one from the Materials Project"}, "values": {"sites": {"La1": {"Vzz_1e21_V_per_m2": 14.8, "asymmetry": 0.0, "isotope": "139La", "quadrupole_coupling_size_MHz": 73.5, "highest_NQR_line_MHz": 15.8}, "La2": {"Vzz_1e21_V_per_m2": 0.29, "asymmetry": 0.05, "isotope": "139La", "quadrupole_coupling_size_MHz": 1.45, "highest_NQR_line_MHz": 0.31}, "La3": {"Vzz_1e21_V_per_m2": 4.98, "asymmetry": 0.74, "isotope": "139La", "quadrupole_coupling_size_MHz": 24.8, "highest_NQR_line_MHz": 5.01}, "La4": {"Vzz_1e21_V_per_m2": 1.21, "asymmetry": 0.79, "isotope": "139La", "quadrupole_coupling_size_MHz": 6.05, "highest_NQR_line_MHz": 1.21}, "La5": {"Vzz_1e21_V_per_m2": -5.18, "asymmetry": 0.68, "isotope": "139La", "quadrupole_coupling_size_MHz": 25.8, "highest_NQR_line_MHz": 5.25}, "Ni": {"Vzz_1e21_V_per_m2": 7.95, "asymmetry": 0.61, "isotope": "61Ni", "quadrupole_coupling_size_MHz": 31.1, "highest_NQR_line_MHz": 16.5}, "In1": {"Vzz_1e21_V_per_m2": 4.53, "asymmetry": 0.07, "Vzz_axis": "along c", "isotope": "115In", "quadrupole_coupling_size_MHz": 84.5, "highest_NQR_line_MHz": 14.1}, "In2": {"Vzz_1e21_V_per_m2": 7.4, "asymmetry": 0.25, "Vzz_axis": "along c", "isotope": "115In", "quadrupole_coupling_size_MHz": 138, "highest_NQR_line_MHz": 22.9}, "In3": {"Vzz_1e21_V_per_m2": 6.86, "asymmetry": 0.83, "Vzz_axis": "along c", "isotope": "115In", "quadrupole_coupling_size_MHz": 128, "highest_NQR_line_MHz": 20.1}}}, "ground_state": {"method": "r²SCAN", "program": "our DFT code", "energy_above_hull_meV_per_atom": 0, "magnetic_order": "none"}, "notes_on_the_results": {"notes": ["By Löwdin's projections, In1's p orbital along the axis of Vzz holds 0.70 electrons, and the two across it 0.83 each on average; In2's p orbital along the axis of Vzz holds 0.68 electrons, and the two across it 0.79 each on average; In3's p orbital along the axis of Vzz holds 0.69 electrons, and the two across it 0.78 each on average. These counts move charge from anions to cations, so they compare only between sites with like neighbours, and to about 0.03 electron. In our tests an imbalance of under 0.2 electron followed the gradient poorly.", "At La1, La2, La3, La4, La5 and Ni, a coarser mesh of k-points may change the gradient by up to a quarter, or by 0.04 × 10²¹ V/m² where it is small.", "Where the asymmetry is near 1, Vzz's sign and axis say little."]}, "run_times": {"this_property": ["Our DFT code, r²SCAN single point with electric field gradients, 2 runs (24 atoms): 30 s (168 k-points) and 54 s (288 k-points) on 16 vCPUs (AMD EPYC).", "Our DFT code, r²SCAN single point (24 atoms, 168 k-points): 62 s on 16 vCPUs (AMD EPYC).", "Together these used 39 vCPU-minutes."]}}